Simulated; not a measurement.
{"formula": "Sc2TiSnN", "space_group": "P4/mmm", "property": "electric field gradients and quadrupole couplings", "method": {"name": "r²SCAN", "program": "dft", "known_error": "In our tests on 74 crystals, none a known magnet or with a U, 83 quadrupole couplings lay typically 10% from the measured ones, but small ones can be far off, and in four salts with nearly degenerate d orbitals Fe's Mössbauer splittings were mostly 1.6 to 3 times too large."}, "notes": ["The gradients are for atoms at rest. Vzz is the tensor's principal value of largest size. A coupling is the size of eQVzz/h, for the isotope's tabulated quadrupole moment Q (Stone, IAEA, INDC(NDS)-0833, 2021).", "Spin–orbit coupling is left out, which can move the gradients at and beside Sn. In our tests it moved some heavy elements' by next to nothing, and Bi's in Bi₂Se₃ by over half.", "The gradients are those of the magnetic state, whose order, uneven filling of the orbitals or slight distortion can give a site a gradient or an asymmetry that the structure's symmetry forbids. Where it makes a site's atoms differ, the largest is given. An NQR line leaves out the hyperfine field of that order, which would split it.", "The remaining notes are on the crystal's structure and ground state.", "r²SCAN can give a metal moments that are too large, or that the real one lacks, and can choose the wrong order."], "caution": "Some of these results are doubtful; see the notes after them.", "values": {"sites": {"Sc": {"Vzz_1e21_V_per_m2": -6.32, "asymmetry": 0.21, "Vzz_axis": "at right angles to c (towards a neighbouring N)", "isotope": "45Sc", "quadrupole_coupling_size_MHz": 33.6, "highest_NQR_line_MHz": 7.17}, "Ti": {"Vzz_1e21_V_per_m2": -11.0, "asymmetry": 0.0, "isotope": "49Ti", "quadrupole_coupling_size_MHz": 66.0, "highest_NQR_line_MHz": 14.1}, "Sn": {"Vzz_1e21_V_per_m2": -2.49, "asymmetry": 0.0}, "N": {"Vzz_1e21_V_per_m2": -2.06, "asymmetry": 0.0, "isotope": "14N", "quadrupole_coupling_size_MHz": 1.02, "highest_NQR_line_MHz": 0.765}}}, "structure": {"cell": {"a": 4.509, "c": 4.122}, "sites": [["Sc", "2e", 0, 0.5, 0.5], ["Ti", "1a", 0, 0, 0], ["Sn", "1c", 0.5, 0.5, 0], ["N", "1b", 0, 0, 0.5]], "relaxed_in": "r²SCAN", "starting_structure": "a calculated one from the Alexandria database"}, "ground_state": {"method": "r²SCAN", "program": "dft", "energy_above_hull_meV_per_atom": 63, "magnetic_order": "antiferromagnetic"}, "notes_on_the_results": {"notes": ["At Ti, Sn and N, a coarser mesh of k-points may change the gradient by up to a quarter, or by 0.04 × 10²¹ V/m² where it is small."]}, "run_times": {"this_property": ["r²SCAN single point with electric field gradients, 2 runs (10 atoms, spin-polarised): 30 s (1,152 k-points) and 63 s (2,400 k-points) on 16 vCPUs (AMD EPYC)."]}}